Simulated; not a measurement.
{"step": "Al(CH3)3* + CuCl* → Al(CH3)3Cl* + Cu*", "face": "Cu(111)", "about": "Part of a network of reactions for the thermal atomic layer deposition of Cu on itself. The slab was cut from the crystal at rev-vdW-DF2's lattice (a = 3.608 Å), and is 6.2 Å thick, with its lowest 50% of atoms held. In rev-vdW-DF2's tests of this slab with Cl, CO and an adatom, a finer k-mesh than the energies' moved an energy of adsorption by up to 0.02 eV (1.4%), a wider cell (where the site was the same) by 0.03 eV (2.2%), and more held layers by 0.04 eV (3.0%), where the percentages are of those energies' mean size.", "method": "Plane-wave PAW DFT in our DFT code. rev-vdW-DF2 made the structures and vibrations, from starts that learned potentials proposed, and r²SCAN+rVV10, optB88-vdW and RPBE are single points on those structures. optB88-vdW is close kin to rev-vdW-DF2, so their agreement shows little, and RPBE has no dispersion, so it binds large fragments too weakly. A star marks what is adsorbed. Each fragment is alone in its cell on a clean face, where a film that grows is crowded and rough. Energies are electronic, with no zero-point energy unless they say so. The slab is Cu64, with its lowest 32 atoms held, in a cell of 0.90 nm² by 25 Å, with a dipole correction. Its k-mesh is 2×2 shifted for structures and 4×4 shifted for energies, which are extrapolated from a Gaussian smearing of 0.2 eV. Each energy had a search for lower electronic states. rev-vdW-DF2's also tested for a magnet, and the other methods have spin only where it found one. Wavenumbers are with the slab held still, so by the reduced mass the stretch of a bond to one of its atoms is too low, by up to about half where that atom is much the lighter. Reactants and products are each at their lowest found, and apart, from runs that aren't among those timed here. For a metal complex that any cycle doses, a whole silane, H2, O2, O3 and N2O, that is only among the forms in which it lands from the gas. Atoms count as bonded within 1.22 times the sum of their covalent radii plus 0.1 Å, and hollows of different stacking aren't told apart.", "search": "The learned potential PET-MAD began 36 scans and 80 guesses with the bonds half made, and refined the lowest. Another learned potential climbed from 32 copies of the lowest tops. DFT tried 2 of the lowest paths, and a lower one may exist. Moves between sites and conformers are taken to be faster than the step. One calculator jumped between all these structures, which is the likely cause of any warning on its trajectory's energy.", "known_errors": ["Against 15 barriers of small molecules on Ru, Rh, Ir and NiAl, derived from measurements (three are those of functionals that match molecular beams, one of them RPBE), the mean absolute error was 0.41 eV (46% of the mean size) in rev-vdW-DF2, 0.50 (55%) in r²SCAN+rVV10, 0.35 (39%) in optB88-vdW and 0.16 (18%) in RPBE. On average rev-vdW-DF2 put the 7 from the gas 0.56 eV (77%) too low, the 5 splittings on the surface 0.29 eV (31%) too low and the 3 recombinations 0.28 eV (22%) too high. In rev-vdW-DF2, 29 differences between them of over 0.2 eV (0.87 on average) were 58% off, and 86% had the right sign. So rev-vdW-DF2 missed our pass mark (0.2 eV and 25%, with differences under 50% off and 85% right in sign). RPBE met it. Trends between faces are barely tested. No measured case had a halogen, a precursor or a large ligand, or was on Mo or a silicide.", "In all 26 whole reactions that were checked against tabulated enthalpies (of metal halides, carbonyls and RuO₄), all four methods put the way from the gaseous precursor to the film too far uphill, by a mean 1.6 to 1.9 eV a molecule (47% to 57% of the mean size). Their spread doesn't show this error, and how it's shared among the steps is unknown.", "A random 162 steps were searched again on PET-MAD alone, about three times as hard and from another seed. In rev-vdW-DF2 its top was over 0.1 eV lower (about 14% of a typical barrier) in 24, and that much higher in 11. Only 10 of the lower ones were converged saddles that lead to the products, and those were at most 0.5 eV lower.", "As a test of the program alone, VASP made r²SCAN+rVV10 single points on the same structures for 1099 steps of smaller fragments without spin. Its barriers differed from our DFT code's by a mean 0.004 eV (0.6% of their mean size), and by at most 0.03."], "outcome": "On the lowest proposed path DFT couldn't converge this step's saddle, so the barrier is only an estimate, which may be too high or too low. The top is no stationary point: DFT relaxed it with its reacting coordinates held where PET-MAD's path was highest, and with springs on any other bond within the adsorbate that was about to part. Its distances from the slab were held too, as a first relaxation slid away from that point or was otherwise unsound. ", "reaction_energy_eV": {"rev-vdW-DF2": 0.23, "r²SCAN+rVV10": 0.37, "optB88-vdW": 0.18, "RPBE": 0.05, "range": "0.32 eV, 154% of their mean size (0.19 eV without RPBE)", "signs": "agree"}, "in_rev-vdW-DF2": {"apart": {"Al(CH3)3*": "Al to 3 Cu", "CuCl*": "Cu to 3 Cu; Cl to 1 Cu", "Al(CH3)3Cl*": "Cl to 2 Cu", "Cu*": "Cu to 3 Cu"}, "at_the_top": {"bonds_to_the_slab_Å": {"Cu14–Cu(s)": [2.35, 2.5, 2.56], "Cl15–Cu(s)": [2.37, 2.59]}, "own_bonds_Å": {"Al1–C2": 2.06, "Al1–C6": 1.96, "Al1–C10": 1.96, "Al1–Cu14": 2.57, "C2–Cu14": 2.13, "Cu14–Cl15": 2.44}, "bader_charge_e": -0.22, "bader_charges_e": {"Al1": 2.23, "C2": -0.72, "C6": -0.75, "C10": -0.73, "Cu14": 0.21, "Cl15": -0.55}, "work_function_eV": {"clean": 5.02, "with_it": 4.25}, "d_band_centre_of_the_bonded_atoms_when_clean_eV": -2.44, "largest_move_of_a_slab_atom_Å": 0.11, "wavenumbers_cm-1": "37i 18 25 34 46 60 73 79 99 107 110 124 148 156 171 183 186 302 455 533 560 585 595 645 674 717 719 1157 1187 1214 1350 1375 1383 1393 1400 1406 2819 2888 2924 2929 2956 2968 2989 2993 3015"}}, "notes": ["In rev-vdW-DF2, r²SCAN+rVV10, optB88-vdW, RPBE the top lies below the reactants or the products, so the barrier is only the rise to the higher of those."], "notes_on_the_results": {"doubts": ["The minimum just after the top lies 0.60 eV below the products apart, so the way back from there is that much higher.", "The minimum just before the top, with the reactants side by side, lies 0.56 eV below them apart, so the barrier from there is that much higher."]}, "run_times": ["a search for a fragment's poses with the learned potential PET-MAD (77 atoms): 1,148 s on 16 vCPUs (Intel Xeon).", "a search for a step's saddles with the learned potential PET-MAD (79 atoms): 4,604 s on 16 vCPUs (AMD EPYC).", "rev-vdW-DF2 search for a saddle and its ends in our DFT code, with the learned potential PET-MAD choosing the steps (79 atoms): 5,034 s on 16 vCPUs (AMD EPYC).", "rev-vdW-DF2 relaxation of a slab in our DFT code (64 atoms): 33 s on 16 vCPUs (AMD EPYC).", "rev-vdW-DF2 single point on a slab in our DFT code, with a search for lower electronic states, 3 runs (64 to 79 atoms): 22 to 591 s each on 16 vCPUs (AMD EPYC).", "r²SCAN+rVV10 single point on a slab in our DFT code, with a search for lower electronic states, 2 runs (64 to 79 atoms): 210 to 369 s each on 16 vCPUs (AMD EPYC, Intel Xeon).", "optB88-vdW single point on a slab in our DFT code, with a search for lower electronic states, 2 runs (64 to 79 atoms): 73 to 161 s each on 16 vCPUs (Intel Xeon).", "RPBE single point on a slab in our DFT code, with a search for lower electronic states, 2 runs (64 to 79 atoms): 50 to 62 s each on 16 vCPUs (AMD EPYC).", "searches for saddles and their ends with a learned potential, and not DFT (79 atoms): 41 s on one shared H100.", "rev-vdW-DF2 relaxation of a held top in our DFT code, with the learned potential PET-MAD choosing the steps (79 atoms): 99 s on 16 vCPUs (AMD EPYC).", "rev-vdW-DF2 force constants of an adsorbate by finite differences in our DFT code, 3 runs (79 atoms): 527 to 1,387 s each on 16 vCPUs (Intel Xeon)."]}